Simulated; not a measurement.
{"formula": "C4H6ClLiN2", "space_group": "Pca2_1", "property": "Seebeck coefficient against doping and temperature", "of": {"carriers": "holes"}, "method": {"name": "Boltzmann equation at a constant relaxation time, on HSE06's bands with spin–orbit coupling, as our own script fitted them to its levels and r²SCAN's", "program": "The DFT code and BoltzTraP2 26.3.1", "known_error": "In our only tests with gaps over 1 eV in r²SCAN, on three oxides and TiCoSb, whose gaps reach 2.2 eV, it fell short of all 14 measured coefficients, typically by a third."}, "notes": ["BoltzTraP2 interpolated the bands from 60 k-points that symmetry leaves distinct, and misses further points near the edges by about 1 meV.", "Each mass is that of one parabolic band with as many holes and the same conductivity or Seebeck coefficient.", "While one sign of carrier conducts, the coefficient depends on how the relaxation time changes with energy, and not on its length. The second set of values has scattering in proportion to the density of states, which in doped crystals missed measurements by more, nearly always falling short, and sometimes had the wrong sign.", "The highest power factor is sought among the dopings of 10¹⁷ to 10²¹ per cm³ that give the coefficient the carriers' own sign, and leave the Fermi level within 0.5 eV of the gap.", "Doping only moves the Fermi level in the static crystal's bands, which is crude at 10²¹ per cm³. Phonon drag and polarons are left out, and whether the crystal can be so doped or so heated isn't calculated.", "The remaining notes are on the crystal's structure and ground state.", "The gap in r²SCAN+rVV10 is typically 20 to 30% too narrow, by our tests."], "caution": "Some of these results are doubtful; see the notes after them.", "values": {"net_doping_per_cm3": [1e+18, 1e+19, 1e+20, 1e+21], "seebeck_coefficient_microvolt_per_K": {"300 K": [712, 513, 314, 107], "600 K": [740, 542, 342, 133], "900 K": [751, 553, 353, 144]}, "seebeck_coefficient_with_scattering_by_density_of_states_microvolt_per_K": {"300 K": [731, 533, 336, 136], "600 K": [762, 564, 364, 152], "900 K": [766, 567, 367, 155]}, "seebeck_coefficient_by_axis_microvolt_per_K": {"a": {"300 K": [622, 424, 224, 19], "600 K": [686, 487, 289, 110], "900 K": [762, 564, 368, 202]}, "b": {"300 K": [609, 410, 209, -26], "600 K": [659, 460, 261, 70], "900 K": [751, 553, 358, 214]}, "c": {"300 K": [713, 515, 316, 107], "600 K": [741, 542, 343, 133], "900 K": [751, 553, 353, 143]}}, "conductivity_over_relaxation_time_1e18_per_ohm_m_s": {"300 K": [0.0096, 0.096, 0.95, 9.0], "600 K": [0.0086, 0.086, 0.86, 8.0], "900 K": [0.0075, 0.075, 0.74, 6.8]}, "conductivity_over_relaxation_time_by_axis_1e18_per_ohm_m_s": {"a": {"300 K": [0.00019, 0.0019, 0.017, 0.072], "600 K": [9.2e-05, 0.00091, 0.0087, 0.057], "900 K": [7.1e-05, 0.00071, 0.0069, 0.058]}, "b": {"300 K": [0.00019, 0.0019, 0.017, 0.056], "600 K": [7.8e-05, 0.00078, 0.0073, 0.038], "900 K": [5.4e-05, 0.00054, 0.0052, 0.04]}, "c": {"300 K": [0.028, 0.28, 2.8, 27], "600 K": [0.026, 0.26, 2.5, 24], "900 K": [0.022, 0.22, 2.2, 20]}}, "fermi_level_below_the_valence_band_top_eV": {"300 K": [-0.16, -0.1, -0.04, 0.04], "600 K": [-0.36, -0.24, -0.12, 0.03], "900 K": [-0.56, -0.39, -0.2, 0.0]}, "conductivity_mass_in_electron_masses": {"300 K": [2.9, 2.9, 3.0, 3.1], "600 K": [3.3, 3.3, 3.3, 3.5], "900 K": [3.8, 3.8, 3.8, 4.2]}, "seebeck_mass_in_electron_masses": {"300 K": [5.4, 5.4, 5.3, 3.9], "600 K": [3.4, 3.4, 3.3, 2.6], "900 K": [2.5, 2.4, 2.4, 1.9]}, "highest_power_factor_over_relaxation_time_1e10_W_per_m_K2_s": {"300 K": 14, "600 K": 17, "900 K": 16}, "doping_at_that_power_factor_per_cm3": {"300 K": 4e+20, "600 K": 5e+20, "900 K": 6e+20}, "seebeck_coefficient_at_that_power_factor_microvolt_per_K": {"300 K": 186, "600 K": 195, "900 K": 199}, "gap_of_these_bands_eV": 6.15}, "structure": {"cell": {"a": 7.314, "b": 12.558, "c": 7.405}, "sites": [["Li", "4a", 0.0927, 0.2463, 0], ["C", "4a", 0.0432, 0.8801, 0.0411], ["C", "4a", 0.0481, 0.9942, 0.0242], ["C", "4a", 0.0826, 0.5476, 0.0289], ["C", "4a", 0.2288, 0.6219, -0.0008], ["N", "4a", 0.0535, 0.0856, 1.0103], ["N", "4a", 0.1517, 0.6804, 0.4777], ["H", "4a", -0.0303, 0.5884, 0.097], ["H", "4a", 0.0009, 0.8435, 0.9137], ["H", "4a", 0.0552, 0.1436, 0.6446], ["H", "4a", 0.0343, 0.5173, 0.8995], ["H", "4a", 0.1321, 0.4806, 0.1101], ["H", "4a", 0.1786, 0.8507, 0.0776], ["Cl", "4a", 0.22, 0.3035, 0.2688]], "relaxed_in": "r²SCAN+rVV10", "starting_structure": "a measured one from the Crystallography Open Database"}, "ground_state": {"method": "r²SCAN+rVV10", "program": "dft", "energy_above_hull_meV_per_atom": 210, "magnetic_order": "none"}, "notes_on_the_results": {"notes": ["The bands are r²SCAN's, corrected by a fit to HSE06's own levels at 59 k-points. Near the edges the fit misses a point that is left out of it by about 26 meV, on average.", "The bands have a gap of 6.15 eV, against a gap of 5.14 eV in r²SCAN with spin–orbit coupling.", "Within 0.3 eV of their top, the valence bands have maxima at the zone-boundary point k = (0, 0.5, 0) (one valley) and at Γ (one valley, 0.02 eV lower). Here k is in the reciprocal axes of the conventional cell. Near the conduction band's bottom the fit misses one of HSE06's own levels by 116 meV. Valleys with a barrier of under 15 meV between them count as one.", "The values without an axis are for grains of all orientations side by side. It can conduct under 5% as well along a and along b as it does at best, so the coefficient there is of little use.", "The remaining notes are on the crystal's structure and ground state.", "Its volume ends 8% smaller than in the measured structure from which it began. The calculation leaves out thermal and zero-point expansion."]}, "run_times": {"this_property": ["r²SCAN single point (56 atoms, 18 k-points): 32 s on 4 vCPUs (AMD EPYC).", "r²SCAN single point (56 atoms, 75 k-points): 20 s on 16 vCPUs (AMD EPYC).", "r²SCAN single point with band energies, 2 runs (56 atoms, 18 k-points): 19 s (bands at 4 k-points) and 36 s (bands at 37 k-points) on 16 vCPUs (AMD EPYC).", "r²SCAN+SOC single point with band energies, 3 runs (56 atoms, 18 k-points): from 27 s (bands at 18 k-points) to 2.6 min (bands at 66 k-points) on 16 vCPUs, summing to 4.4 min.", "Gaussian-process model of a hybrid's correction to the bands, 5 runs: 1 to 4 s each on 4 vCPUs (Intel Xeon), summing to 12 s.", "HSE06+SOC single point with band energies, 5 runs (56 atoms, 8 k-points, light settings): from 4.7 min to 7.7 min (both of those: bands at 12 k-points) on 32 vCPUs (Intel Xeon), summing to 30 min.", "BoltzTraP2, band interpolation and Boltzmann transport (56 atoms, 60 bands, 60 irreducible k-points): 7 s on 4 vCPUs (Intel Xeon).", "BoltzTraP2, band interpolation and search for valleys (56 atoms, 60 bands, 60 irreducible k-points): 3 s on 4 vCPUs (Intel Xeon).", "Together these used 18 vCPU-hours."]}}